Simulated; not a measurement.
{"series": "Reduction of M(VI) with only water's ligands, at a net charge of −1, to M(IV), with a proton for each electron", "what_changes": "the element M", "about": "These values are gathered from the members' own records, and the series may have further members that aren't given here. A pair of members is compared in the methods that have both. The methods disagree on it if two put it in opposite orders, each by more than any stated margin, and it's otherwise too close to tell if one is within that margin. Signs are counted likewise. A percentage is null where the mean size is within the margin. Agreement between methods doesn't show that they're right.", "quantities": [{"quantity": "standard potential against the hydrogen electrode, in V, with 12 outer waters", "methods_and_checks": ["Single points in def2-TZVPD and SMD water, with any CCSD(T) in a local approximation (DLPNO) and near its basis limit, on B3LYP-D4's structures and vibrations of the lowest forms that a learned potential proposed, at 25 °C. Any CCSD(T) has ωB97M-V's outer waters. All methods share their arrangements, which scatter by about 6 kJ/mol a solute, so small differences between members may be chance. Against 76 potentials that were measured, or follow from measured constants, ωB97M-V's values with 12 outer waters were 0.20 V off on average (34% of their mean size), with a mean error of +0.12. The other methods' average misses were: PBE0-D3(BJ) 0.19, r²SCAN-D4 0.31, CCSD(T) 0.08 (on 12). Between like-charged cases that differ only in the ion or the ligand, the 104 changes were off by 35% of their measured mean size, and 96% of the 83 of 0.2 V or more had the right sign. Within one oxidation state, the 46 changes were off by 14% of their measured mean size, and 100% of the 35 of 0.2 V or more had the right sign. The check of ωB97M-V, whose marks were 0.3 V, 50% and 85%, was passed."], "members": [{"member": "Se", "note": "[SeO₃(OH)]⁻ + 2 H⁺ + 2 e⁻ ⇌ [SeO₂(OH)]⁻ + H₂O.", "ωB97M-V": 0.89, "PBE0-D3(BJ)": 0.87, "r²SCAN-D4": 0.81, "CCSD(T)": 0.98}, {"member": "Ru", "note": "[RuO₃(OH)(H₂O)]⁻ + H₂O + 2 H⁺ + 2 e⁻ ⇌ [Ru(OH)₅(H₂O)]⁻.", "ωB97M-V": 1.35, "PBE0-D3(BJ)": 1.06, "r²SCAN-D4": 0.76}, {"member": "Te", "note": "[TeO(OH)₅]⁻ + 2 H⁺ + 2 e⁻ ⇌ [TeO₂(OH)(H₂O)]⁻ + 2 H₂O.", "ωB97M-V": 0.93, "PBE0-D3(BJ)": 1.01, "r²SCAN-D4": 0.83}], "agreement": {"margin": 0.05, "all methods": {"on_each_member's_sign": {"agree": 3, "disagree": 0}, "on_each_pair's_order": {"agree": 0, "disagree": 1, "too_close_to_tell": 2}}, "PBE0-D3(BJ) against ωB97M-V": {"on_each_member's_sign": {"agree": 3, "disagree": 0}, "on_each_pair's_order": {"agree": 1, "disagree": 0, "too_close_to_tell": 2}, "mean_difference": -0.0767, "mean_absolute_difference_as_percent_of_the_mean_size": 12.3, "mean_absolute_difference_in_changes_between_members_as_percent_of_their_mean_size": 80.4}, "r²SCAN-D4 against ωB97M-V": {"on_each_member's_sign": {"agree": 3, "disagree": 0}, "on_each_pair's_order": {"agree": 0, "disagree": 1, "too_close_to_tell": 2}, "mean_difference": -0.257, "mean_absolute_difference_as_percent_of_the_mean_size": 24.3, "mean_absolute_difference_in_changes_between_members_as_percent_of_their_mean_size": 110.9}}}, {"quantity": "standard potential against the hydrogen electrode, in V, with no outer waters", "methods_and_checks": ["Single points in def2-TZVPD and SMD water, with any CCSD(T) in a local approximation (DLPNO) and near its basis limit, on B3LYP-D4's structures and vibrations of the lowest forms that a learned potential proposed, at 25 °C. Each species' form was chosen by ωB97M-V, allowing for outer waters, and so needn't be its lowest without them, or in another method. Against 76 potentials that were measured, or follow from measured constants, ωB97M-V's values with no outer waters were 0.47 V off on average (83% of their mean size), with a mean error of +0.43. The other methods' average misses were: PBE0-D3(BJ) 0.36, r²SCAN-D4 0.27, LC-ωPBE-D3(BJ) 0.44, CCSD(T) 0.29 (on 12). Between like-charged cases that differ only in the ion or the ligand, the 104 changes were off by 29% of their measured mean size, and 99% of the 83 of 0.2 V or more had the right sign. Within one oxidation state, the 46 changes were off by 18% of their measured mean size, and 100% of the 35 of 0.2 V or more had the right sign. The check of ωB97M-V, whose marks were 0.3 V, 50% and 85%, was missed."], "members": [{"member": "Se", "note": "[SeO₃(OH)]⁻ + 2 H⁺ + 2 e⁻ ⇌ [SeO₂(OH)]⁻ + H₂O.", "ωB97M-V": 0.92, "PBE0-D3(BJ)": 0.89, "r²SCAN-D4": 0.83, "LC-ωPBE-D3(BJ)": 0.86, "CCSD(T)": 1.01}, {"member": "Ru", "note": "[RuO₃(OH)(H₂O)]⁻ + H₂O + 2 H⁺ + 2 e⁻ ⇌ [Ru(OH)₅(H₂O)]⁻.", "ωB97M-V": 1.14, "PBE0-D3(BJ)": 0.87, "r²SCAN-D4": 0.54, "LC-ωPBE-D3(BJ)": 1.11}, {"member": "Te", "note": "[TeO(OH)₅]⁻ + 2 H⁺ + 2 e⁻ ⇌ [TeO₂(OH)]⁻ + 3 H₂O.", "ωB97M-V": 1.03, "PBE0-D3(BJ)": 1.04, "r²SCAN-D4": 0.88, "LC-ωPBE-D3(BJ)": 0.99, "CCSD(T)": 1.12}], "agreement": {"margin": 0.05, "all methods": {"on_each_member's_sign": {"agree": 3, "disagree": 0}, "on_each_pair's_order": {"agree": 0, "disagree": 2, "too_close_to_tell": 1}}, "PBE0-D3(BJ) against ωB97M-V": {"on_each_member's_sign": {"agree": 3, "disagree": 0}, "on_each_pair's_order": {"agree": 1, "disagree": 1, "too_close_to_tell": 1}, "mean_difference": -0.0967, "mean_absolute_difference_as_percent_of_the_mean_size": 10.0, "mean_absolute_difference_in_changes_between_members_as_percent_of_their_mean_size": 127.3}, "r²SCAN-D4 against ωB97M-V": {"on_each_member's_sign": {"agree": 3, "disagree": 0}, "on_each_pair's_order": {"agree": 0, "disagree": 2, "too_close_to_tell": 1}, "mean_difference": -0.28, "mean_absolute_difference_as_percent_of_the_mean_size": 27.2, "mean_absolute_difference_in_changes_between_members_as_percent_of_their_mean_size": 231.8}, "LC-ωPBE-D3(BJ) against ωB97M-V": {"on_each_member's_sign": {"agree": 3, "disagree": 0}, "on_each_pair's_order": {"agree": 3, "disagree": 0}, "mean_difference": -0.0433, "mean_absolute_difference_as_percent_of_the_mean_size": 4.2, "mean_absolute_difference_in_changes_between_members_as_percent_of_their_mean_size": 13.6}, "CCSD(T) against ωB97M-V": {"on_each_member's_sign": {"agree": 2, "disagree": 0}, "on_each_pair's_order": {"agree": 1, "disagree": 0}, "mean_difference": 0.09, "mean_absolute_difference_as_percent_of_the_mean_size": 9.2, "mean_absolute_difference_in_changes_between_members_as_percent_of_their_mean_size": 0.0}}}]}